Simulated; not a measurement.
{"series": "exchange with a surface group, as the face changes (reaction: Al(CH₃)₃(g) + H* → Al(CH₃)₂* + CH₄(g); crystal: InN; cover of the other sites: H)", "what_changes": "the face", "about": "These values are gathered from the members' own records, and the series may have further members that aren't given here. A pair of members is compared in the methods that have both. The methods disagree on it if two put it in opposite orders, each by more than any stated margin, and it's otherwise too close to tell if one is within that margin. Signs are counted likewise. A percentage is null where the mean size is within the margin. Agreement between methods doesn't show that they're right.", "quantities": [{"quantity": "the barrier from the lowest earlier minimum on the surface to the saddle, in eV", "methods_and_checks": ["Plane-wave PAW DFT on slabs in the DFT code, with no zero-point terms. A learned potential proposed the structures, r²SCAN+rVV10 converged them, and any other method is a single point on those. This sort of step hasn't been checked against measurements. Where 17 of our saddles' energies from the gas were set against experiments, mostly for small molecules on silicon and metals, r²SCAN+rVV10 was off by 0.38 eV on average (70% of their mean size), and too low in 16. On the same structures the error was 0.30 eV (55%) in rev-vdW-DF2, 0.28 eV (51%) in RPBE. RPBE has no dispersion term, so can put a state that dispersion binds, as it does a large adsorbed molecule, far too high. The methods' agreement is therefore also counted without it."], "members": [{"member": "(000-1), at a surface N atom, with one top atom in four uncovered", "r²SCAN+rVV10": 1.53, "HSE06-D3(BJ)": 1.64, "rev-vdW-DF2": 1.39, "RPBE": 1.36, "ωB97M-V": 1.78}, {"member": "(0001), at a surface In atom, with one top atom in four uncovered", "note": "Its own record lists a doubt. It counts from the gas bound at another site. One of its states has partly filled levels, and so no true spin state.", "r²SCAN+rVV10": 1.14, "HSE06-D3(BJ)": 1.26, "rev-vdW-DF2": 1.0, "RPBE": 1.05}, {"member": "(0001)-2×2 with N adatoms, at a surface N adatom", "note": "Its own record lists a doubt. Its barrier is out of a deeper well, in which a ligand has passed to the surface.", "r²SCAN+rVV10": 1.76, "HSE06-D3(BJ)": 1.86, "rev-vdW-DF2": 1.67, "RPBE": 1.72}], "agreement": {"margin": 0.03, "all methods but RPBE": {"on_each_member's_sign": {"agree": 3, "disagree": 0}, "on_each_pair's_order": {"agree": 3, "disagree": 0}}, "all methods": {"on_each_member's_sign": {"agree": 3, "disagree": 0}, "on_each_pair's_order": {"agree": 3, "disagree": 0}}, "HSE06-D3(BJ) against r²SCAN+rVV10": {"on_each_member's_sign": {"agree": 3, "disagree": 0}, "on_each_pair's_order": {"agree": 3, "disagree": 0}, "mean_difference": 0.11, "mean_absolute_difference_as_percent_of_the_mean_size": 7.4, "mean_absolute_difference_in_changes_between_members_as_percent_of_their_mean_size": 3.2}, "rev-vdW-DF2 against r²SCAN+rVV10": {"on_each_member's_sign": {"agree": 3, "disagree": 0}, "on_each_pair's_order": {"agree": 3, "disagree": 0}, "mean_difference": -0.123, "mean_absolute_difference_as_percent_of_the_mean_size": 8.4, "mean_absolute_difference_in_changes_between_members_as_percent_of_their_mean_size": 8.1}, "RPBE against r²SCAN+rVV10": {"on_each_member's_sign": {"agree": 3, "disagree": 0}, "on_each_pair's_order": {"agree": 3, "disagree": 0}, "mean_difference": -0.1, "mean_absolute_difference_as_percent_of_the_mean_size": 6.8, "mean_absolute_difference_in_changes_between_members_as_percent_of_their_mean_size": 21.0}}}, {"quantity": "the largest rise on the whole way from the reactants to the products, any desorption included, in eV", "methods_and_checks": ["Plane-wave PAW DFT on slabs in the DFT code, with no zero-point terms. A learned potential proposed the structures, r²SCAN+rVV10 converged them, and any other method is a single point on those. This sort of step hasn't been checked against measurements. Where 17 of our saddles' energies from the gas were set against experiments, mostly for small molecules on silicon and metals, r²SCAN+rVV10 was off by 0.38 eV on average (70% of their mean size), and too low in 16. On the same structures the error was 0.30 eV (55%) in rev-vdW-DF2, 0.28 eV (51%) in RPBE. RPBE has no dispersion term, so can put a state that dispersion binds, as it does a large adsorbed molecule, far too high. The methods' agreement is therefore also counted without it."], "members": [{"member": "(000-1), at a surface N atom, with one top atom in four uncovered", "r²SCAN+rVV10": 1.53, "HSE06-D3(BJ)": 1.64, "rev-vdW-DF2": 1.39, "RPBE": 1.36, "ωB97M-V": 1.78}, {"member": "(0001), at a surface In atom, with one top atom in four uncovered", "note": "Its own record lists a doubt. It counts from the gas bound at another site. One of its states has partly filled levels, and so no true spin state.", "r²SCAN+rVV10": 1.14, "HSE06-D3(BJ)": 1.26, "rev-vdW-DF2": 1.0, "RPBE": 1.05}, {"member": "(0001)-2×2 with N adatoms, at a surface N adatom", "note": "Its own record lists a doubt. Its barrier is out of a deeper well, in which a ligand has passed to the surface.", "r²SCAN+rVV10": 1.76, "HSE06-D3(BJ)": 1.86, "rev-vdW-DF2": 1.67, "RPBE": 1.72}], "agreement": {"margin": 0.03, "all methods but RPBE": {"on_each_member's_sign": {"agree": 3, "disagree": 0}, "on_each_pair's_order": {"agree": 3, "disagree": 0}}, "all methods": {"on_each_member's_sign": {"agree": 3, "disagree": 0}, "on_each_pair's_order": {"agree": 3, "disagree": 0}}, "HSE06-D3(BJ) against r²SCAN+rVV10": {"on_each_member's_sign": {"agree": 3, "disagree": 0}, "on_each_pair's_order": {"agree": 3, "disagree": 0}, "mean_difference": 0.11, "mean_absolute_difference_as_percent_of_the_mean_size": 7.4, "mean_absolute_difference_in_changes_between_members_as_percent_of_their_mean_size": 3.2}, "rev-vdW-DF2 against r²SCAN+rVV10": {"on_each_member's_sign": {"agree": 3, "disagree": 0}, "on_each_pair's_order": {"agree": 3, "disagree": 0}, "mean_difference": -0.123, "mean_absolute_difference_as_percent_of_the_mean_size": 8.4, "mean_absolute_difference_in_changes_between_members_as_percent_of_their_mean_size": 8.1}, "RPBE against r²SCAN+rVV10": {"on_each_member's_sign": {"agree": 3, "disagree": 0}, "on_each_pair's_order": {"agree": 3, "disagree": 0}, "mean_difference": -0.1, "mean_absolute_difference_as_percent_of_the_mean_size": 6.8, "mean_absolute_difference_in_changes_between_members_as_percent_of_their_mean_size": 21.0}}}, {"quantity": "the saddle's energy from the gas, in eV", "methods_and_checks": ["Plane-wave PAW DFT on slabs in the DFT code, with no zero-point terms. A learned potential proposed the structures, r²SCAN+rVV10 converged them, and any other method is a single point on those. This sort of step hasn't been checked against measurements. Where 17 of our saddles' energies from the gas were set against experiments, mostly for small molecules on silicon and metals, r²SCAN+rVV10 was off by 0.38 eV on average (70% of their mean size), and too low in 16. On the same structures the error was 0.30 eV (55%) in rev-vdW-DF2, 0.28 eV (51%) in RPBE. RPBE has no dispersion term, so can put a state that dispersion binds, as it does a large adsorbed molecule, far too high. The methods' agreement is therefore also counted without it."], "members": [{"member": "(000-1), at a surface N atom, with one top atom in four uncovered", "r²SCAN+rVV10": -0.91, "HSE06-D3(BJ)": -0.98, "rev-vdW-DF2": -0.72, "RPBE": 0.29, "ωB97M-V": -0.75}, {"member": "(0001), at a surface In atom, with one top atom in four uncovered", "note": "Its own record lists a doubt. One of its states has partly filled levels, and so no true spin state.", "r²SCAN+rVV10": -0.07, "HSE06-D3(BJ)": -0.07, "rev-vdW-DF2": 0.02, "RPBE": 0.89}, {"member": "(0001)-2×2 with N adatoms, at a surface N adatom", "note": "Its own record lists a doubt. Its barrier is out of a deeper well, in which a ligand has passed to the surface.", "r²SCAN+rVV10": -0.85, "HSE06-D3(BJ)": -1.0, "rev-vdW-DF2": -0.64, "RPBE": 0.22}], "agreement": {"margin": 0.03, "all methods but RPBE": {"on_each_member's_sign": {"agree": 2, "disagree": 0, "too_close_to_tell": 1}, "on_each_pair's_order": {"agree": 2, "disagree": 0, "too_close_to_tell": 1}}, "all methods": {"on_each_member's_sign": {"agree": 0, "disagree": 3}, "on_each_pair's_order": {"agree": 2, "disagree": 1}}, "HSE06-D3(BJ) against r²SCAN+rVV10": {"on_each_member's_sign": {"agree": 3, "disagree": 0}, "on_each_pair's_order": {"agree": 2, "disagree": 0, "too_close_to_tell": 1}, "mean_difference": -0.0733, "mean_absolute_difference_as_percent_of_the_mean_size": 12.0, "mean_absolute_difference_in_changes_between_members_as_percent_of_their_mean_size": 17.9}, "rev-vdW-DF2 against r²SCAN+rVV10": {"on_each_member's_sign": {"agree": 2, "disagree": 0, "too_close_to_tell": 1}, "on_each_pair's_order": {"agree": 3, "disagree": 0}, "mean_difference": 0.163, "mean_absolute_difference_as_percent_of_the_mean_size": 26.8, "mean_absolute_difference_in_changes_between_members_as_percent_of_their_mean_size": 14.3}, "RPBE against r²SCAN+rVV10": {"on_each_member's_sign": {"agree": 0, "disagree": 3}, "on_each_pair's_order": {"agree": 2, "disagree": 1}, "mean_difference": 1.08, "mean_absolute_difference_as_percent_of_the_mean_size": 176.5, "mean_absolute_difference_in_changes_between_members_as_percent_of_their_mean_size": 28.6}}}, {"quantity": "the adsorption energy, in eV", "methods_and_checks": ["Plane-wave PAW DFT on slabs in the DFT code, with no zero-point terms. A learned potential proposed the structures, r²SCAN+rVV10 converged them, and any other method is a single point on those. This sort of step hasn't been checked against measurements. Where 17 of our saddles' energies from the gas were set against experiments, mostly for small molecules on silicon and metals, r²SCAN+rVV10 was off by 0.38 eV on average (70% of their mean size), and too low in 16. On the same structures the error was 0.30 eV (55%) in rev-vdW-DF2, 0.28 eV (51%) in RPBE. RPBE has no dispersion term, so can put a state that dispersion binds, as it does a large adsorbed molecule, far too high. The methods' agreement is therefore also counted without it."], "members": [{"member": "(000-1), at a surface N atom, with one top atom in four uncovered", "r²SCAN+rVV10": -2.44, "HSE06-D3(BJ)": -2.62, "rev-vdW-DF2": -2.11, "RPBE": -1.07, "ωB97M-V": -2.54}, {"member": "(0001), at a surface In atom, with one top atom in four uncovered", "note": "Its own record lists a doubt. One of its states has partly filled levels, and so no true spin state.", "r²SCAN+rVV10": -1.21, "HSE06-D3(BJ)": -1.33, "rev-vdW-DF2": -0.99, "RPBE": -0.16}, {"member": "(0001)-2×2 with N adatoms, at a surface N adatom", "note": "Its own record lists a doubt. In its adsorbed state a bond of the surface's own has already changed. Its barrier is out of a deeper well, in which a ligand has passed to the surface.", "r²SCAN+rVV10": -1.97, "HSE06-D3(BJ)": -2.18, "rev-vdW-DF2": -1.64, "RPBE": -0.76}], "agreement": {"margin": 0.03, "all methods but RPBE": {"on_each_member's_sign": {"agree": 3, "disagree": 0}, "on_each_pair's_order": {"agree": 3, "disagree": 0}}, "all methods": {"on_each_member's_sign": {"agree": 3, "disagree": 0}, "on_each_pair's_order": {"agree": 3, "disagree": 0}}, "HSE06-D3(BJ) against r²SCAN+rVV10": {"on_each_member's_sign": {"agree": 3, "disagree": 0}, "on_each_pair's_order": {"agree": 3, "disagree": 0}, "mean_difference": -0.17, "mean_absolute_difference_as_percent_of_the_mean_size": 9.1, "mean_absolute_difference_in_changes_between_members_as_percent_of_their_mean_size": 7.3}, "rev-vdW-DF2 against r²SCAN+rVV10": {"on_each_member's_sign": {"agree": 3, "disagree": 0}, "on_each_pair's_order": {"agree": 3, "disagree": 0}, "mean_difference": 0.293, "mean_absolute_difference_as_percent_of_the_mean_size": 15.7, "mean_absolute_difference_in_changes_between_members_as_percent_of_their_mean_size": 8.9}, "RPBE against r²SCAN+rVV10": {"on_each_member's_sign": {"agree": 3, "disagree": 0}, "on_each_pair's_order": {"agree": 3, "disagree": 0}, "mean_difference": 1.21, "mean_absolute_difference_as_percent_of_the_mean_size": 64.6, "mean_absolute_difference_in_changes_between_members_as_percent_of_their_mean_size": 26.0}}}, {"quantity": "the reaction energy, in eV", "methods_and_checks": ["Plane-wave PAW DFT on slabs in the DFT code, with no zero-point terms. A learned potential proposed the structures, r²SCAN+rVV10 converged them, and any other method is a single point on those. This sort of step hasn't been checked against measurements. Where 17 of our saddles' energies from the gas were set against experiments, mostly for small molecules on silicon and metals, r²SCAN+rVV10 was off by 0.38 eV on average (70% of their mean size), and too low in 16. On the same structures the error was 0.30 eV (55%) in rev-vdW-DF2, 0.28 eV (51%) in RPBE. RPBE has no dispersion term, so can put a state that dispersion binds, as it does a large adsorbed molecule, far too high. The methods' agreement is therefore also counted without it."], "members": [{"member": "(000-1), at a surface N atom, with one top atom in four uncovered", "r²SCAN+rVV10": -1.62, "HSE06-D3(BJ)": -1.65, "rev-vdW-DF2": -1.48, "RPBE": -0.88, "ωB97M-V": -1.54}, {"member": "(0001), at a surface In atom, with one top atom in four uncovered", "note": "Other bonds changed too, so its value isn't this step's."}, {"member": "(0001)-2×2 with N adatoms, at a surface N adatom", "note": "Its own record lists a doubt. Its barrier is out of a deeper well, in which a ligand has passed to the surface.", "r²SCAN+rVV10": -1.31, "HSE06-D3(BJ)": -1.38, "rev-vdW-DF2": -1.21, "RPBE": -0.87}], "agreement": {"margin": 0.03, "all methods but RPBE": {"on_each_member's_sign": {"agree": 2, "disagree": 0}, "on_each_pair's_order": {"agree": 1, "disagree": 0}}, "all methods": {"on_each_member's_sign": {"agree": 2, "disagree": 0}, "on_each_pair's_order": {"agree": 0, "disagree": 0, "too_close_to_tell": 1}}, "HSE06-D3(BJ) against r²SCAN+rVV10": {"on_each_member's_sign": {"agree": 2, "disagree": 0}, "on_each_pair's_order": {"agree": 1, "disagree": 0}, "mean_difference": -0.05, "mean_absolute_difference_as_percent_of_the_mean_size": 3.4, "mean_absolute_difference_in_changes_between_members_as_percent_of_their_mean_size": 12.9}, "rev-vdW-DF2 against r²SCAN+rVV10": {"on_each_member's_sign": {"agree": 2, "disagree": 0}, "on_each_pair's_order": {"agree": 1, "disagree": 0}, "mean_difference": 0.12, "mean_absolute_difference_as_percent_of_the_mean_size": 8.2, "mean_absolute_difference_in_changes_between_members_as_percent_of_their_mean_size": 12.9}, "RPBE against r²SCAN+rVV10": {"on_each_member's_sign": {"agree": 2, "disagree": 0}, "on_each_pair's_order": {"agree": 0, "disagree": 0, "too_close_to_tell": 1}, "mean_difference": 0.59, "mean_absolute_difference_as_percent_of_the_mean_size": 40.3, "mean_absolute_difference_in_changes_between_members_as_percent_of_their_mean_size": 96.8}}}]}